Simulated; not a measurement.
{"formula": "Mg2GeO4", "space_group": "Fd-3m", "property": "core-level binding energy in X-ray photoemission", "of": {"line": "O 1s"}, "method": {"name": "HSE06 without the valence electrons' spin–orbit coupling, with a core electron taken out of one atom in a supercell of 112 atoms, and the valence electrons relaxed (ΔSCF)", "program": "dft", "known_error": "In our tests without moments, this calculation in HSE06 missed 25 measured lines of B to Ti by 0.45 eV on average, mostly on the low side."}, "notes": ["The hole leaves the supercell charged. The DFT code adds 0.63 eV for its periodic images, with the electrons' permittivity of 3.2 that it gives in r²SCAN.", "Counted from the valence band's top, an energy tells as much of that top as of the atom's charge, and a spectrum that is counted from the Fermi level would lie higher.", "The energies are the calculation's own, with no measured line to set their scale. In the supercell, the DFT code's search for a lower state of the electrons was off. Satellites, vibrations and surfaces are left out.", "The remaining notes are on the crystal's structure and ground state.", "The measured crystal that matches it was made under high pressure, and may be only metastable at normal pressure.", "The gap in r²SCAN is typically 20 to 30% too narrow, by our tests."], "caution": "The crystal's structure or ground state is in some doubt; see the notes after the results.", "structure": {"origin_choice": 2, "cell": {"a": 8.248}, "sites": [["Mg", "16c", 0, 0, 0], ["Ge", "8b", 0.375, 0.375, 0.375], ["O", "32e", 0.2502, 0.2502, 0.2502]], "relaxed_in": "r²SCAN", "starting_structure": "a measured one from the Crystallography Open Database"}, "values": {"binding_energy_from_the_valence_band_top_eV": 526.95, "counted_from": "the valence band's top"}, "ground_state": {"method": "r²SCAN", "program": "dft", "energy_above_hull_meV_per_atom": 0, "magnetic_order": "none"}, "notes_on_the_results": {"notes": ["The same calculation in plain r²SCAN gives 528.46 eV. Part of that difference is the core's own, and alike in all of the element's crystals.", "The remaining notes are on the crystal's structure and ground state.", "Learned potentials relaxed some other structures of this formula and put them higher, and DFT didn't calculate them, so one may still be lower."]}, "run_times": {"this_property": ["HSE06 single point (14 atoms, 32 k-points): 9 s on 16 vCPUs (AMD EPYC).", "r²SCAN DFPT permittivity and Born charges with their ground state (14 atoms, 4×4×4 k-mesh, 4×4×4 k-mesh for the field's response in a reduced basis): 2.2 min on 4 vCPUs (Intel Xeon).", "pydefect, image-charge correction: 2 s on 4 vCPUs (AMD EPYC).", "HSE06 ΔSCF core-level binding energy from a ground state and a spin-polarised core-hole run (112 atoms, 4 k-points): 7.1 min on 32 vCPUs (AMD EPYC).", "r²SCAN single point (14 atoms, 32 k-points): 2 s on 4 vCPUs (AMD EPYC).", "r²SCAN ΔSCF core-level binding energy from a ground state and a spin-polarised core-hole run (112 atoms, 4 k-points): 31 s on 16 vCPUs (AMD EPYC).", "Together these used 4.1 vCPU-hours."]}}